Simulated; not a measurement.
{"formula": "CuNiF2", "space_group": "R-3m", "property": "orbital make-up of the electronic states", "method": {"name": "r²SCAN+U+rVV10 (U = 2.4 eV on Ni), with Löwdin's projections of the states", "program": "our DFT code", "known_error": "In our tests on eleven compounds of Cr to Ni, VASP's U, which acts on other orbitals than our DFT code's, gave the d states 1 to 9 points more of the valence edge, in one made the lowest empty state another band's, and moved the d states' centre up by up to 0.4 eV and the anion's p down by up to 0.6 in the five where those were compared, while another choice of orbitals often changes a share by 10 to 60% of itself."}, "notes": ["Our DFT code projects the states on free atoms' orbitals, made orthogonal by Löwdin's method, and our own script averages over energy, so counts and shares are approximate.", "A shell's centre is the mean energy of the middle 80% of its filled states, over all its element's atoms, and its marks are the means around their 10% and 90% points. Its count includes its share of the bonds, so a formally empty shell has one too.", "What a shell has below the lowest energy that is counted, as in the 2s bands of N, O and F, is left out, so its count can be short.", "Energies are from the Fermi level, and states are counted down to −12 eV. A shell may have gaps between its marks, so its centre is a mean and needn't be a level. Weight in a distant band can pull a mark far out, and the centre too.", "The U lowers the filled states of the shell that it acts on and raises the empty ones, so these figures depend on its size.", "Densities of states are of both spins, and are converged to about 5%, except beside narrow peaks and in dips. Those at the Fermi level are averaged over about 0.1 eV, so beside a steep edge they take in its tail.", "The remaining notes are on the crystal's structure and ground state.", "r²SCAN+U+rVV10 can choose the wrong magnetic order, or give one to a crystal that really has none."], "caution": "Some of these results are doubtful; see the notes after them.", "values": {"filled_shells": {"Cu 3d": {"electrons_per_atom": 9.9, "centre_eV": -1.41, "lower_mark_eV": -2.1, "upper_mark_eV": -1.0}, "Ni 3d": {"electrons_per_atom": 8.2, "centre_eV": -6.16, "lower_mark_eV": -9.6, "upper_mark_eV": -4.8}, "F 2p": {"electrons_per_atom": 5.7, "centre_eV": -8.05, "lower_mark_eV": -9.9, "upper_mark_eV": -5.3}}, "states_at_the_fermi_level_per_eV_per_atom": 0.086, "mean_states_per_eV_per_atom_in_ranges_from_the_fermi_level": {"−1.5 to 0 eV": 1.04, "−0.3 to 0 eV": 0.089, "0 to 0.3 eV": 0.088, "0 to 1.5 eV": 0.42}, "shares_at_the_fermi_level_percent": {"Cu 3d": 24, "Ni 3d": 4, "F 2p": 1, "the rest": 71}, "states_at_the_fermi_level_per_eV_per_atom_of_its_element": {"Cu 3d": 0.083, "Ni 3d": 0.014, "F 2p": 0.001}}, "structure": {"cell": {"a": 2.858, "c": 23.478}, "sites": [["Cu", "3a", 0, 0, 0], ["Ni", "3b", 0, 0, 0.5], ["F", "6c", 0, 0, 0.1203]], "relaxed_in": "r²SCAN+U+rVV10 (U = 2.4 eV on Ni)", "starting_structure": "a calculated one from the Alexandria database"}, "ground_state": {"method": "r²SCAN+U+rVV10", "program": "our DFT code", "energy_above_hull_meV_per_atom": 529, "magnetic_order": "ferromagnetic", "kind_of_order_is_decided_in_this_method": false}, "notes_on_the_results": {"notes": ["Within 1.5 eV of the Fermi level the density of states, per eV and atom and averaged over about 0.1 eV, is highest (4.05) at −1.10 eV. It stays above half of that from −1.33 to −0.98 eV. Within 1.5 eV of the Fermi level it is lowest (0.086) at the Fermi level.", "The rest of the states lies in shells that aren't named, such as most elements' outer s, or in no orbital, as between the atoms. At the Fermi level it is so large that the named shells are a poor description. Most metals' empty p shells aren't projected on, so their neighbours' counts and shares take in part of that weight.", "The remaining notes are on the crystal's structure and ground state.", "The magnetic order is undecided, since the lowest states are too close to rank with confidence.", "The electrons with a U may settle in several states, and this is the lowest that a search found in this cell.", "The crystal comes out as a metal with its U, which suits insulators: a U favours moments, and an order of charges or orbitals that would open a gap can be missed."]}, "run_times": {"this_property": ["Our DFT code, r²SCAN+U+rVV10 single point with density of states (4 atoms, 14×14×14 k-mesh, 26×26×26 k-mesh for the density of states, spin-polarised): 1.7 min on 16 vCPUs (Intel Xeon)."]}}